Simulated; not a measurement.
{"property": "capture of carriers at a defect's level", "host": "β-Ga₂O₃", "formula": "Ga2O3", "space_group": "C2/m", "defect": "Hf on a site of Ga next to an interstitial O", "symbol": "Hf_Ga–O_i", "level": "(+1/0)", "lies_on": "site 2 of Ga's 2 kinds (6 O at a mean 2.00 Å in the crystal)", "series": ["Capture at the levels of Hf_Ga–O_i in β-Ga₂O₃", "Capture at the (+1/0) level of Hf_Ga in β-Ga₂O₃, alone and with a neighbouring defect", "Capture at the (+1/0) level of O_i in β-Ga₂O₃, alone and with a neighbouring defect"], "method": "Every value is calculated by DFT, and not measured, in our plane-wave PAW DFT code. Each is under its method's name: the screened hybrid HSE06; DD-r²SCAN, which is r²SCAN with a share of 1/ε∞ = 0.265 of unscreened exact exchange; the middle-range hybrid HISS; or plain r²SCAN, whose gap is too narrow. The cell has 170 sites, on r²SCAN's lattice, with one mean-value k-point and smooth cutoffs centred on 510 eV (HSE06 and HISS) and 540 eV (DD-r²SCAN and r²SCAN). Each charge's start came from a search of many sites, shapes and spins in r²SCAN and HSE06, on an earlier build. HSE06 relaxed those starts. To find two states that a downhill path joins, one charge's structure is then given the other charge and relaxed. Each method relaxed both states at those spins, and followed each along the line through the minima, with closed shells kept unpolarised. Lower electronic states were searched for at both minima's structures, and not at the other points. The points take a looser SCF tolerance than the default, which moved a test's energy by under 0.2 meV. Where the carrier leaves its orbital on the defect, the difference of the two curves is extended as a straight line. Levels have Kumagai and Oba's correction (Phys. Rev. B 89, 195205), and count from that method's own band edges. The ions beyond the cell are added, as a second vibration that a point charge displaces, to the relaxation energies, Huang–Rhys factors, light, barriers and cross-sections. Cross-sections follow Alkauskas, Yan and Van de Walle (Phys. Rev. B 90, 075202), on each method's anharmonic curves. All take HSE06's electron–phonon coupling with the bands within 26 meV of the edge, uncorrected for the cell's charge, and a point charge's Sommerfeld factor at HSE06's harmonic mean mass. That analysis is by our own code. There is no spin–orbit coupling, dispersion term, vibrational entropy or narrowing of the gap by vibrations.", "lab_check": {"result": "This kind missed most of the marks that were set before it was compared with measurements. Only its levels passed. The figures are HSE06's, mostly for Si, Ge and GaN, and no gate oxide or silicon nitride was checked.", "levels": "Passed in HSE06 and DD-r²SCAN, and missed in the other two. 55 of 57 were found, and missed by 0.13 eV on average (10% of the gap), and by up to 0.67. DD-r²SCAN's missed by 0.13, HISS's by 0.18 and r²SCAN's by 0.28. Differences within a host missed by 0.14 eV, which is 90% of their mean size, though those over 0.2 eV had the right sign in 93% of pairs. The only three in oxides (Ga₂O₃ and ZnO) were all about 0.4 eV too shallow (34 to 71% of their depth). HSE06's gaps of GaN and AlN are 8% too narrow, and the other hybrids' 5 to 16% too wide. Oxides' gaps may be further off.", "relaxation_energies": "Missed. 20 were too large by 0.17 eV on average (53% of the measured mean), as an offset and not a factor, and the other hybrids' were larger still. In GaN about 0.07 eV of that comes from how the measured ones are defined. Changes within a host were good to 28%, and those over 0.1 eV had the right sign in 96% of pairs. Ten phonon energies were 37% too low, largely as they leave out the ions beyond the cell.", "light": "Missed. All 16 energies were too low, by 0.45 eV on average (17%; DD-r²SCAN's missed by 12% and HISS's by 11%) and by up to 1.3 in ZnO, though changes over 0.2 eV within a host all had the right sign. Ten widths in GaN were within 11% on average, but their order was unreliable.", "cross_sections": "Missed badly. 30 of 44 got a value. The 16 that release under three times their relaxation energy were off by a median factor of 10, and by up to 10⁵. The other 14 were off by a median factor of about 6,000, and by up to 10¹⁰ or more, nearly all too low, as were all 7 at attractive centres.", "barriers": "Missed. The cross-sections' own had a value for only 11, which missed by 0.02 eV on average, or as much as their size. Of the 16 classical barriers on the curves, 8 were under 0.1 eV, and the rest were 0.12 to 2.3 eV. So a high barrier or a small cross-section here doesn't show that the real capture is slow."}, "known_error": "A random sample, of 69 levels of 25 defects, was repeated in HSE06 in a cell about twice as large, at one k-point. In gaps over 2 eV the levels moved by 0.3% of the gap on average, the relaxation energies by 1.5% of their mean and the barriers by 5% of theirs. In narrower gaps those were 1.3%, 7% and 27%, the last mostly in a few cases. Cross-sections typically moved under twofold, but at worst by over 10⁵ (in Ge). By the later, fuller set of those repeats, about one in nine distances between the minima, and one in seven Huang–Rhys factors, moved by 10% or more. Searching 26 crossings in all coordinates changed their barriers by about 20% of their mean, and lowered 5 by over 0.1 eV. In a small cell, VASP's HSE06 repeated 172 sums of the two relaxation energies to 0.3% of their mean in the wider gaps, and to 0.5% in the narrower. In one more it ended in another electronic state, and was 55% higher. A barrier that rests on an extended curve is rough. Searching 61 defects again, with three times the random moves, found a lower state at 7 of their 183 stable charges (4%).", "definitions": "Q is the mass-weighted distance along the straight line from the higher charge's minimum (x = 0) to the lower's (x = 1). A charge's relaxation energy is its energy at the other's structure above its own minimum. Its phonon energy is from the cell's curvature along Q about that minimum, and its Huang–Rhys factor counts the phonons in its relaxation. A barrier on the curves is the least classical energy at which the two states meet, with the carrier at its band's edge. Tunnelling or a crossing off the line can make a real activation energy far lower, and a repulsive centre's field adds to it. Marcus's is (released − λ)²/4λ, for the mean relaxation energy λ, where the two are within twofold. A capture is inverted if it releases more than the final charge's relaxation energy. Light's energies are vertical ones, between the level and that band's edge. They're given where they lie in the gap and both charges keep the carrier on the defect, and don't show that it glows. A width is at half height, for a Gaussian. It takes one vibration along the line for all those in the cell, and so is narrower than they would give wherever soft and stiff ones both take part. A cross-section is for direct capture by many phonons alone, into one final structure, and is the coefficient over √(3kT/m), with the density-of-states mass. It leaves out capture through excited or hydrogen-like states, other vibrations, Auger capture and light, so a real one can be far larger. The carrier is taken to be in its band, though many oxides trap holes by themselves. A host's atom between the sites, with an empty site beside it, has sometimes just swung aside by about 1 Å, with its bonds whole. A small v is a vacancy.", "notes_with_values_in_HSE06_unless_they_name_another_method": ["In this host HSE06 traps a hole with no defect, about 0.24 eV from its band's edge. So a defect binds one only by as much as its level is deeper than that.", "Some of these results are doubtful; see the notes after them."], "band_gap_eV": {"HSE06": 4.21, "DD-r²SCAN": 5.54, "HISS": 5.39, "r²SCAN": 3.02}, "level_above_valence_band_eV": {"HSE06": 2.61, "DD-r²SCAN": 3.19, "HISS": 3.29, "r²SCAN": 1.56}, "distance_between_the_minima_u½Å": {"HSE06": 3.96, "DD-r²SCAN": 3.93, "HISS": 4.04, "r²SCAN": 3.98}, "longest_move_of_an_atom_Å": {"HSE06": 0.41, "DD-r²SCAN": 0.44, "HISS": 0.48, "r²SCAN": 0.36}, "part_of_each_relaxation_energy_from_ions_beyond_the_cell_eV": 0.3, "states": [{"charge": 1, "net_spin_μB": 0, "structure_in_HSE06": "One Hf lies on a 6-fold site of Ga, with 7 O at 2.03 to 2.18 Å. One O lies 0.92 Å from a 3-fold site of O, with 1 O at 1.47 Å, 1 Ga at 2.04 Å and 1 Hf at 2.11 Å. Those two atoms are 2.11 Å apart.", "relaxation_energy_eV": {"HSE06": 2.38, "DD-r²SCAN": 2.59, "HISS": 2.87, "r²SCAN": 1.74}, "phonon_energy_meV": {"HSE06": 52, "DD-r²SCAN": 54, "HISS": 57, "r²SCAN": 43}, "Huang_Rhys_factor": {"HSE06": 44.0, "DD-r²SCAN": 46.0, "HISS": 49.0, "r²SCAN": 37.0}}, {"charge": 0, "net_spin_μB": 1, "structure_in_HSE06": "One O lies between the sites, with 2 Ga at 2.00 to 2.38 Å, 2 O at 2.05 to 2.20 Å and 1 Hf at 2.08 Å. One Hf lies on a 6-fold site of Ga, with 7 O at 2.05 to 2.23 Å. Those two atoms are 2.08 Å apart.", "relaxation_is_a_rough_one_from_an_extended_curve_in": "HSE06, DD-r²SCAN, HISS and r²SCAN", "relaxation_energy_eV": {"HSE06": 3.74, "DD-r²SCAN": 4.27, "HISS": 4.61, "r²SCAN": 2.75}, "phonon_energy_meV": {"HSE06": 35, "DD-r²SCAN": 37, "HISS": 37, "r²SCAN": 33}, "Huang_Rhys_factor": {"HSE06": 100.0, "DD-r²SCAN": 110.0, "HISS": 120.0, "r²SCAN": 78.0}}], "electron_capture": {"reaction": "Hf_Ga–O_i(+1) + e⁻ → Hf_Ga–O_i(0)", "centre": "attractive", "energy_released_eV": {"HSE06": 1.59, "DD-r²SCAN": 2.35, "HISS": 2.1, "r²SCAN": 1.47}, "barrier_rests_on_an_extended_curve_in": "DD-r²SCAN and r²SCAN", "barrier_on_the_curves_eV": {"r²SCAN": "0.0 to 0.2, by where the extension begins"}, "Marcus's_barrier_eV": {"HSE06": 0.18, "DD-r²SCAN": 0.08, "HISS": 0.18, "r²SCAN": 0.07}, "absorbed_light_that_frees_the_carrier_eV": {"HSE06": 3.97, "DD-r²SCAN": 4.95, "HISS": 4.97}, "doubts_on_the_cross_section": "An attractive centre often captures much faster through its hydrogen-like states.", "direct_multiphonon_cross_section_at_300_K_cm²": {"HSE06": 1e-20, "DD-r²SCAN": 1.1e-18, "HISS": 1.9e-20}, "its_range_among_the_hybrids_in_decades": 2.0, "in_HSE06": {"coupling_eV_per_u½Å": 0.0041, "coupling_taken_at": "Hf_Ga–O_i(0)", "Sommerfeld_factor_at_300_K": 7.7, "coefficient_at_300_K_cm³_per_s": 2.3e-13, "cross_section_cm²": {"150 K": 1.3e-22, "450 K": 1.4e-19}, "its_activation_energy_near_300_K_eV": 0.18}}, "hole_capture": {"reaction": "Hf_Ga–O_i(0) + h⁺ → Hf_Ga–O_i(+1)", "centre": "neutral", "energy_released_eV": {"HSE06": 2.61, "DD-r²SCAN": 3.19, "HISS": 3.29, "r²SCAN": 1.56}, "barrier_on_the_curves_eV": {"HSE06": 0.01, "DD-r²SCAN": 0.09, "HISS": 0.04, "r²SCAN": 0.01}, "Marcus's_barrier_eV": {"HSE06": 0.02, "DD-r²SCAN": 0.0, "HISS": 0.01, "r²SCAN": 0.05}, "emitted_light_eV": {"HSE06": 0.24, "DD-r²SCAN": 0.59, "HISS": 0.42}, "no_cross_section": "No usable electron–phonon coupling was obtained."}, "agreement_between_methods": {"the_level_lies": {"in the gap's upper half": "HSE06, DD-r²SCAN, HISS and r²SCAN"}, "the_lower_barrier_on_the_curves_is": {"the hole's": "HSE06, DD-r²SCAN and HISS"}, "the_electron's_capture_is": {"not inverted": "HSE06, DD-r²SCAN, HISS and r²SCAN"}, "the_hole's_capture_is": {"inverted": "HSE06, DD-r²SCAN and HISS", "not inverted": "r²SCAN"}, "range_of_λ_among_the_hybrids_as_percent_of_its_mean": 20}, "atoms_in_HSE06": {"orbital_that_takes_the_carrier": "By Löwdin's projections at x = 0.5 and one k-point, which can make like atoms differ, it has 48% on O1 (mostly p), 36% on O2 (mostly p) and 7% on O8 (mostly p), and 1% on the half of the atoms that is furthest from the defect.", "bonds_and_near_distances_that_change_most_Å_from_+1_to_0": ["O2–O1 1.472 → 2.046", "Ga1–O2 2.066 → 1.915", "O6–Hf1 2.124 → 2.226", "Ga2–O2 1.942 → 1.862", "O2–Hf1 2.127 → 2.057", "Ga1–O9 1.816 → 1.872"], "columns": "atom | place at x = 0, in Å from the defect's middle | move to x = 1, in Å | moments at x = 0 and 1, in μB | Bader charges likewise", "nearest_atoms": ["O1 | 0.50 0.52 -0.77 | 0.26 -0.30 -0.08 | 0.00 0.60 | -0.68 -0.95", "Hf1 | -0.50 -0.52 0.77 | 0.05 0.06 -0.08 | 0.00 0.00 | 2.77 2.75", "O2 | -0.68 1.29 -0.33 | -0.20 0.01 0.06 | 0.00 0.25 | -0.79 -1.21", "O3 | -0.18 -2.16 -0.38 | -0.02 -0.04 0.01 | 0.00 0.00 | -1.35 -1.35", "Ga1 | -0.66 1.01 -2.37 | 0.11 0.01 0.24 | 0.00 0.00 | 2.02 2.02", "O4 | -2.52 -0.53 0.48 | 0.00 -0.02 0.04 | 0.00 0.00 | -1.35 -1.35", "O5 | 1.47 -0.54 1.53 | 0.01 -0.02 0.03 | 0.00 0.00 | -1.37 -1.37", "O6 | -0.66 -2.04 2.25 | 0.01 -0.01 -0.01 | 0.00 0.00 | -1.37 -1.37", "O7 | -0.66 1.04 2.29 | 0.00 -0.02 0.02 | 0.00 0.00 | -1.37 -1.37", "O8 | 2.42 -0.54 -1.59 | 0.22 -0.04 -0.06 | 0.00 0.12 | -1.32 -1.27", "Ga2 | -0.57 2.73 0.97 | -0.05 -0.02 -0.05 | 0.00 0.00 | 2.05 2.05", "O9 | -1.59 2.56 -2.47 | 0.03 -0.01 -0.03 | 0.00 0.00 | -1.32 -1.33", "O10 | -2.48 2.58 0.57 | -0.10 0.09 0.13 | 0.00 0.02 | -1.33 -1.33"]}, "curves_in_HSE06": {"columns": "x | Q in u½Å | the cell's energy in eV above its own minimum, of Hf_Ga–O_i(+1) | of Hf_Ga–O_i(0). Brackets mark a point that the curve leaves out, as one charge's electrons are changing their state there or before it, and a dash one that wasn't obtained.", "points": ["-0.55 | -2.19 | 2.662 | (4.677)", "-0.44 | -1.73 | 1.449 | (3.468)", "-0.31 | -1.22 | 0.633 | (2.657)", "-0.20 | -0.80 | 0.240 | (2.267)", "0.00 | 0.00 | 0.000 | (2.030)", "0.25 | 0.99 | 0.244 | 1.953", "0.50 | 1.98 | 0.780 | 0.765", "0.75 | 2.97 | 1.418 | 0.166", "1.00 | 3.96 | 2.080 | 0.000", "1.22 | 4.84 | 2.668 | 0.101", "1.55 | 6.15 | 3.551 | 0.544", "1.93 | 7.63 | (4.658) | 1.395", "2.29 | 9.07 | – | 2.649"]}, "host_crystal": {"primitive_cell_Å": ["0.0000 3.0398 0.0000", "-1.3888 0.0000 5.6410", "6.1283 -1.5199 0.0022"], "supercell_matrix": [[-2, -2, -1], [-4, 1, 0], [1, -1, -2]], "nearest_image_Å": 12.6, "means_over_directions_in_r²SCAN": {"optical_permittivity": 3.78, "static_permittivity": 11.0, "mean_longitudinal_optical_phonon_meV": 80}, "masses_of_one_band_and_valley_in_HSE06": {"electron": {"density_of_states": 0.27, "harmonic_mean": 0.27}, "hole": {"density_of_states": 3.7, "harmonic_mean": 3.6}}}, "notes_on_the_results": {"notes_with_values_in_HSE06_unless_they_name_another_method": ["At the other charge's structure Hf_Ga–O_i(+1) has a lower electronic state than the one whose values are given: by 0.08 eV in HSE06 (net spin 0 μB), 0.22 eV in DD-r²SCAN (net spin 0 μB) and 0.19 eV in HISS (net spin 0 μB).", "Hf_Ga–O_i(0) is never the lowest charge (a negative U), by at least 0.18 eV: +1 and -1 are equal at 2.44 eV from the valence band's edge."]}, "run_times": ["HSE06 relaxation and search for lower electronic states in our DFT code, 3 runs (171 atoms): 25 to 28 s each on one H100.", "HSE06 in our DFT code: both charges' relaxations, the points of both curves, and the searches for lower electronic states (171 atoms): 253 s on one H100.", "HSE06 relaxation of the perfect supercell, and band edges in the primitive cell, in our DFT code (170 atoms): 19 s on one H200.", "HSE06 electron–phonon couplings with the band edges in our DFT code (171 atoms): 117 s on one H100.", "DD-r²SCAN in our DFT code: both charges' relaxations, the points of both curves, and the searches for lower electronic states (171 atoms): 292 s on one H100.", "DD-r²SCAN relaxation of the perfect supercell, and band edges in the primitive cell, in our DFT code (170 atoms): 17 s on one H200.", "HISS in our DFT code: both charges' relaxations, the points of both curves, and the searches for lower electronic states (171 atoms): 281 s on one H100.", "HISS relaxation of the perfect supercell, and band edges in the primitive cell, in our DFT code (170 atoms): 51 s on one H200.", "r²SCAN in our DFT code: both charges' relaxations, the points of both curves, and the searches for lower electronic states (171 atoms): 1,526 s on 32 vCPUs (Intel Xeon Platinum 8488C).", "r²SCAN relaxation of the perfect supercell, and band edges in the primitive cell, in our DFT code (170 atoms): 20 s on 32 vCPUs (AMD EPYC)."]}